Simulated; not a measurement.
{"formula": "Zn5Ga7", "space_group": "C2/m", "property": "Bader charges", "method": {"name": "r²SCAN, with Bader's analysis of the density", "program": "our DFT code", "known_error": "In our tests on over 100 crystals, our DFT code's and VASP's mean charges of an element differed by 0.01 e in the median, and by about 0.3 e at most, in perchlorates, where our DFT code's match a calculation with all the electrons."}, "notes": ["A Bader charge is not an oxidation state: in a salt it's usually smaller, and in an alloy it also counts how the atoms share the space.", "Our own script averages the atoms' charges, and gives any maximum of the density on a bond between two like atoms of a non-metal or metalloid to those atoms.", "Electrons between the atoms, as in an electride, count as an atom's unless the density has a maximum there."], "values": {"mean_charges_e": {"Zn": 0.08, "Ga": -0.05}, "mean_basin_volumes_Å3": {"Zn": 14.9, "Ga": 17.1}}, "structure": {"cell": {"a": 12.101, "b": 4.02, "c": 9.041, "beta": 117.86}, "sites": [["Zn", "2a", 0, 0, 0], ["Zn", "4i", 0.1712, 0, 0.4987], ["Zn", "4i", 0.2568, 0, 0.2534], ["Ga", "2d", 0, 0.5, 0.5], ["Ga", "4i", 0.0722, 0, 0.7416], ["Ga", "4i", 0.3375, 0, 0.0077], ["Ga", "4i", 0.4017, 0, 0.7501]], "relaxed_in": "r²SCAN", "starting_structure": "a calculated one from the Alexandria database"}, "ground_state": {"method": "r²SCAN", "program": "our DFT code", "energy_above_hull_meV_per_atom": 109, "magnetic_order": "none"}, "repeats": [{"of": "Bader's analysis", "report": ["The program critic2 divided VASP's r²SCAN density of our DFT code's structure among the atoms by Bader's method.", "Bader charges, in e, as each element's mean: Zn +0.07 and Ga −0.05."]}], "run_times": {"this_property": ["Our DFT code, r²SCAN single point with Bader charges (12 atoms, 480 k-points): 19 s on 16 vCPUs (AMD EPYC)."]}}